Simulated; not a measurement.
{"material": "monolayer h-BN on CuZn(110)", "family": "monolayer boron nitride on conductors", "design": {"channel": "h-BN", "contact": "CuZn", "face": null}, "system": "monolayer h-BN on CuZn(110)", "channel": "h-BN", "contact": "CuZn", "contact_structure": "B2", "contact_face": "(110)", "method": "One unstrained sheet on a slab of the contact, relaxed in r²SCAN+rVV10 by our DFT code, with 0.1 eV of Gaussian smearing, from a structure that the learned potential PET-MAD had chosen and relaxed. The free sheet's HSE06 band edges, with spin–orbit shifts from r²SCAN in VASP, are placed by the electrostatic potential at the sheet's innermost atoms. The values are the cells' weighted mean.", "check_against_measurements": {"summary": "Against published spectra on nine clean conductors (graphite, and faces of Cu, Ni, Pt, Ir, Rh and Ru, such as those of Fernandez et al.), the hole barriers were all too low, by 0.49 eV on average. The change from one contact to another was 0.40 eV off (root mean square), against 0.93 for predicting no change, or 0.39 against 0.52 without Ni. Rh counts at the upper of its two bands, and Ru at an upper band that was read by eye from a figure of Brugger et al. (2008). With the value that they state, the change is 1.14 eV off, against 1.44. A tenth measured contact gave no result. The other properties, the metallic compounds and the layered conductors but graphite weren't compared. These figures are from single relaxations, with no second start close to the contact.", "properties": {"hole barrier": {"bar": "missed, with an error in a change of 1.14 eV if Ru counts at its source's own value, against a bar of 0.40 and 1.44 for predicting no change, though the least resolved change rests on the 0.40 eV that its upper band gives", "least_change_taken_as_resolved": "0.4 eV"}}}, "known_limit": "A grown sheet's large moiré, with its tightly and loosely bound regions, isn't represented. Free h-BN's calculated conduction edge lies at Γ and near the vacuum level, so it is probably a diffuse state outside the sheet, which a contact would move. It was shifted rigidly all the same. The barrier to the sheet's own band at K is about 0.5 eV higher.", "limits": "This is an ideal, clean and static contact to an undoped sheet, unlike a metal that is evaporated straight onto one. The free sheet's edges are moved rigidly, which leaves out the contact's screening of the gap and the mixing of their states. Barriers read from transistors can be far lower. Only pure Fe, Co and Ni have spin, and no charge density wave is looked for, though a contact's free top layer can relax into one. The sheet can shift one thin slab's work function by up to about 0.3 eV.", "definitions": "The electron barrier is the sheet's conduction edge less the Fermi level, and the hole barrier the Fermi level less its valence edge. The spacing is between the two facing planes of atoms. The work of separation parts the two without letting either relax.", "free_sheet": {"structure": "honeycomb", "lattice_A": [2.499, 2.499], "ionisation_energy_eV": 6.576, "electron_affinity_eV": 0.955}, "values": {"electron_barrier_eV": 3.199, "hole_barrier_eV": 2.422, "work_function_of_slab_underside_eV": 4.874, "vacuum_level_change_on_adding_sheet_eV": -0.631, "rigid_work_of_separation_J_per_m2": 0.337, "spacing_between_outer_planes_A": 3.472}, "cells": [{"contact_thickness": "5 planes", "contact_strains": [0.0137, -0.0067], "area_A2": 108.2, "weight": 0.5, "values": {"electron_barrier_eV": 3.191, "hole_barrier_eV": 2.43, "work_function_of_slab_underside_eV": 4.862, "vacuum_level_change_on_adding_sheet_eV": -0.629, "rigid_work_of_separation_J_per_m2": 0.336, "spacing_between_outer_planes_A": 3.471}, "largest_force_eV_per_A": 0.019, "structure_from_learned_potential": {"cell_A": [[-7.498, 4.329, 0.0], [-6.249, -10.823, 0.0], [0.0, 0.0, 25.622]], "symbols": ["B", "N", "B", "N", "B", "N", "B", "N", "B", "N", "B", "N", "B", "N", "B", "N", "B", "N", "B", "N", "B", "N", "B", "N", "B", "N", "B", "N", "B", "N", "B", "N", "B", "N", "B", "N", "B", "N", "B", "N", "Zn", "Zn", "Zn", "Zn", "Zn", "Zn", "Zn", "Zn", "Zn", "Cu", "Cu", "Cu", "Cu", "Cu", "Cu", "Cu", "Cu", "Cu", "Zn", "Zn", "Zn", "Zn", "Zn", "Zn", "Zn", "Zn", "Zn", "Cu", "Cu", "Cu", "Cu", "Cu", "Cu", "Cu", "Cu", "Cu", "Zn", "Zn", "Zn", "Zn", "Zn", "Zn", "Zn", "Zn", "Zn", "Cu", "Cu", "Cu", "Cu", "Cu", "Cu", "Cu", "Cu", "Cu", "Zn", "Zn", "Zn", "Zn", "Zn", "Zn", "Zn", "Zn", "Zn", "Cu", "Cu", "Cu", "Cu", "Cu", "Cu", "Cu", "Cu", "Cu", "Zn", "Zn", "Zn", "Zn", "Zn", "Zn", "Zn", "Zn", "Zn", "Cu", "Cu", "Cu", "Cu", "Cu", "Cu", "Cu", "Cu", "Cu"], "positions_A": [[-20.387, -10.696, 18.561], [-20.387, -9.256, 18.586], [-16.636, -12.861, 18.588], [-16.636, -11.418, 18.588], [-17.884, -10.695, 18.559], [-17.885, -9.252, 18.574], [-19.137, -8.532, 18.59], [-19.137, -7.088, 18.599], [-14.137, -12.86, 18.602], [-14.136, -11.416, 18.599], [-15.386, -10.696, 18.597], [-15.386, -9.253, 18.602], [-16.635, -8.532, 18.58], [-16.636, -7.089, 18.587], [-17.886, -6.367, 18.599], [-17.886, -4.923, 18.585], [-12.888, -10.696, 18.59], [-12.887, -9.253, 18.6], [-14.136, -8.531, 18.604], [-14.137, -7.087, 18.589], [-15.387, -6.368, 18.572], [-15.388, -4.925, 18.568], [-16.637, -4.203, 18.566], [-16.636, -2.759, 18.573], [-11.638, -8.531, 18.589], [-11.638, -7.09, 18.609], [-12.887, -6.367, 18.602], [-12.887, -4.923, 18.597], [-14.137, -4.203, 18.579], [-14.136, -2.758, 18.568], [-15.387, -2.037, 18.565], [-15.387, -0.595, 18.59], [-10.389, -6.367, 18.604], [-10.389, -4.924, 18.621], [-11.637, -4.203, 18.595], [-11.638, -2.759, 18.584], [-12.886, -2.038, 18.56], [-12.886, -0.594, 18.54], [-9.139, -4.202, 18.622], [-9.139, -2.758, 18.615], [-8.049, 1.441, 15.383], [-4.024, 0.724, 15.395], [0.008, -0.003, 15.393], [-8.601, -1.445, 15.385], [-4.574, -2.168, 15.393], [-9.162, -4.326, 15.393], [-5.138, -5.048, 15.399], [-9.711, -7.219, 15.396], [-5.688, -7.941, 15.375], [-6.307, -0.361, 15.32], [-2.29, -1.08, 15.325], [-5.761, 2.525, 15.318], [-6.869, -3.243, 15.333], [-2.838, -3.976, 15.328], [-7.426, -6.134, 15.318], [-10.901, -2.521, 15.33], [-7.975, -9.025, 15.343], [-11.443, -5.414, 15.32], [-2.569, -2.525, 13.311], [-6.04, 1.082, 13.311], [-2.013, 0.361, 13.311], [-3.124, -5.411, 13.311], [-6.596, -1.804, 13.311], [-11.178, -3.968, 13.311], [-7.151, -4.69, 13.311], [-11.733, -6.854, 13.311], [-7.707, -7.576, 13.311], [-8.331, 0.0, 13.229], [-4.305, -0.722, 13.229], [-7.776, 2.886, 13.229], [-8.887, -2.886, 13.229], [-4.86, -3.608, 13.229], [-9.442, -5.772, 13.229], [-5.415, -6.494, 13.229], [-3.749, 2.165, 13.229], [-5.971, -9.38, 13.229], [-4.582, -2.165, 11.175], [-8.054, 1.443, 11.175], [-4.027, 0.722, 11.175], [-5.138, -5.051, 11.175], [-8.609, -1.443, 11.175], [-5.693, -7.937, 11.175], [-9.165, -4.329, 11.175], [0.0, 0.0, 11.175], [-9.72, -7.215, 11.175], [-2.847, -3.968, 11.283], [-6.318, -0.361, 11.283], [-2.291, -1.082, 11.283], [-10.9, -2.525, 11.283], [-6.873, -3.247, 11.283], [-11.456, -5.411, 11.283], [-7.429, -6.133, 11.283], [-5.763, 2.525, 11.283], [-7.984, -9.019, 11.283], [-6.596, -1.804, 9.226], [-2.569, -2.525, 9.226], [-6.04, 1.082, 9.226], [-7.151, -4.69, 9.226], [-3.124, -5.411, 9.226], [-7.707, -7.576, 9.226], [-11.178, -3.968, 9.226], [-2.013, 0.361, 9.226], [-11.733, -6.854, 9.226], [-4.86, -3.608, 9.116], [-8.331, 0.0, 9.116], [-4.305, -0.722, 9.116], [-5.415, -6.494, 9.116], [-8.887, -2.886, 9.116], [-5.971, -9.38, 9.116], [-9.442, -5.772, 9.116], [-7.776, 2.886, 9.116], [-3.749, 2.165, 9.116], [-8.609, -1.443, 7.0], [-4.582, -2.165, 7.0], [-8.054, 1.443, 7.0], [-9.165, -4.329, 7.0], [-5.138, -5.051, 7.0], [-9.72, -7.215, 7.0], [-5.693, -7.937, 7.0], [-4.027, 0.722, 7.0], [0.0, 0.0, 7.0], [-6.873, -3.247, 7.2], [-2.847, -3.968, 7.2], [-6.318, -0.361, 7.2], [-7.429, -6.133, 7.2], [-10.9, -2.525, 7.2], [-7.984, -9.019, 7.2], [-11.456, -5.411, 7.2], [-2.291, -1.082, 7.2], [-5.763, 2.525, 7.2]]}, "structure_after_dft": {"cell_A": [[-7.498, 4.329, 0.0], [-6.249, -10.823, 0.0], [0.0, 0.0, 25.622]], "symbols": ["B", "N", "B", "N", "B", "N", "B", "N", "B", "N", "B", "N", "B", "N", "B", "N", "B", "N", "B", "N", "B", "N", "B", "N", "B", "N", "B", "N", "B", "N", "B", "N", "B", "N", "B", "N", "B", "N", "B", "N", "Zn", "Zn", "Zn", "Zn", "Zn", "Zn", "Zn", "Zn", "Zn", "Cu", "Cu", "Cu", "Cu", "Cu", "Cu", "Cu", "Cu", "Cu", "Zn", "Zn", "Zn", "Zn", "Zn", "Zn", "Zn", "Zn", "Zn", "Cu", "Cu", "Cu", "Cu", "Cu", "Cu", "Cu", "Cu", "Cu", "Zn", "Zn", "Zn", "Zn", "Zn", "Zn", "Zn", "Zn", "Zn", "Cu", "Cu", "Cu", "Cu", "Cu", "Cu", "Cu", "Cu", "Cu", "Zn", "Zn", "Zn", "Zn", "Zn", "Zn", "Zn", "Zn", "Zn", "Cu", "Cu", "Cu", "Cu", "Cu", "Cu", "Cu", "Cu", "Cu", "Zn", "Zn", "Zn", "Zn", "Zn", "Zn", "Zn", "Zn", "Zn", "Cu", "Cu", "Cu", "Cu", "Cu", "Cu", "Cu", "Cu", "Cu"], "positions_A": [[-20.38, -10.694, 18.716], [-20.379, -9.252, 18.731], [-16.629, -12.857, 18.734], [-16.629, -11.414, 18.737], [-17.878, -10.693, 18.713], [-17.879, -9.25, 18.714], [-19.13, -8.529, 18.721], [-19.13, -7.086, 18.731], [-14.13, -12.859, 18.739], [-14.13, -11.416, 18.742], [-15.38, -10.693, 18.736], [-15.379, -9.25, 18.734], [-16.629, -8.529, 18.717], [-16.629, -7.086, 18.72], [-17.88, -6.365, 18.722], [-17.88, -4.922, 18.724], [-12.881, -10.693, 18.732], [-12.881, -9.25, 18.742], [-14.13, -8.528, 18.734], [-14.13, -7.085, 18.73], [-15.38, -6.364, 18.715], [-15.38, -4.921, 18.716], [-16.63, -4.201, 18.713], [-16.63, -2.757, 18.719], [-11.631, -8.529, 18.732], [-11.631, -7.086, 18.749], [-12.879, -6.364, 18.738], [-12.88, -4.921, 18.738], [-14.13, -4.2, 18.722], [-14.13, -2.756, 18.721], [-15.38, -2.035, 18.716], [-15.38, -0.593, 18.733], [-10.382, -6.364, 18.736], [-10.381, -4.921, 18.748], [-11.63, -4.2, 18.735], [-11.63, -2.756, 18.733], [-12.88, -2.036, 18.717], [-12.88, -0.592, 18.707], [-9.132, -4.2, 18.742], [-9.132, -2.757, 18.749], [-8.056, 1.443, 15.317], [-4.027, 0.728, 15.321], [-0.003, -0.004, 15.323], [-8.608, -1.442, 15.32], [-4.58, -2.17, 15.322], [-9.166, -4.327, 15.318], [-5.141, -5.047, 15.328], [-9.716, -7.215, 15.324], [-5.695, -7.938, 15.316], [-6.314, -0.362, 15.194], [-2.297, -1.079, 15.194], [-5.764, 2.528, 15.192], [-6.874, -3.242, 15.197], [-2.847, -3.975, 15.193], [-7.429, -6.131, 15.19], [-10.905, -2.523, 15.197], [-7.982, -9.022, 15.199], [-11.456, -5.414, 15.193], [-2.569, -2.525, 13.198], [-6.04, 1.082, 13.198], [-2.013, 0.361, 13.198], [-3.124, -5.411, 13.198], [-6.596, -1.804, 13.198], [-11.178, -3.968, 13.198], [-7.151, -4.69, 13.198], [-11.733, -6.854, 13.198], [-7.707, -7.576, 13.198], [-8.331, 0.0, 13.202], [-4.305, -0.722, 13.202], [-7.776, 2.886, 13.202], [-8.887, -2.886, 13.202], [-4.86, -3.608, 13.202], [-9.442, -5.772, 13.202], [-5.415, -6.494, 13.202], [-3.749, 2.165, 13.202], [-5.971, -9.38, 13.202], [-4.582, -2.165, 11.154], [-8.054, 1.443, 11.154], [-4.027, 0.722, 11.154], [-5.138, -5.051, 11.154], [-8.609, -1.443, 11.154], [-5.693, -7.937, 11.154], [-9.165, -4.329, 11.154], [0.0, 0.0, 11.154], [-9.72, -7.215, 11.154], [-2.847, -3.968, 11.168], [-6.318, -0.361, 11.168], [-2.291, -1.082, 11.168], [-10.9, -2.525, 11.168], [-6.873, -3.247, 11.168], [-11.456, -5.411, 11.168], [-7.429, -6.133, 11.168], [-5.763, 2.525, 11.168], [-7.984, -9.019, 11.168], [-6.596, -1.804, 9.136], [-2.569, -2.525, 9.136], [-6.04, 1.082, 9.136], [-7.151, -4.69, 9.136], [-3.124, -5.411, 9.136], [-7.707, -7.576, 9.136], [-11.178, -3.968, 9.136], [-2.013, 0.361, 9.136], [-11.733, -6.854, 9.136], [-4.86, -3.608, 9.103], [-8.331, 0.0, 9.103], [-4.305, -0.722, 9.103], [-5.415, -6.494, 9.103], [-8.887, -2.886, 9.103], [-5.971, -9.38, 9.103], [-9.442, -5.772, 9.103], [-7.776, 2.886, 9.103], [-3.749, 2.165, 9.103], [-8.609, -1.443, 6.984], [-4.582, -2.165, 6.984], [-8.054, 1.443, 6.984], [-9.165, -4.329, 6.984], [-5.138, -5.051, 6.984], [-9.72, -7.215, 6.984], [-5.693, -7.937, 6.984], [-4.027, 0.722, 6.984], [0.0, 0.0, 6.984], [-6.873, -3.247, 7.14], [-2.847, -3.968, 7.14], [-6.318, -0.361, 7.14], [-7.429, -6.133, 7.14], [-10.9, -2.525, 7.14], [-7.984, -9.019, 7.14], [-11.456, -5.411, 7.14], [-2.291, -1.082, 7.14], [-5.763, 2.525, 7.14]]}}, {"contact_thickness": "6 planes", "contact_strains": [0.0137, -0.0067], "area_A2": 108.2, "weight": 0.5, "values": {"electron_barrier_eV": 3.207, "hole_barrier_eV": 2.414, "work_function_of_slab_underside_eV": 4.885, "vacuum_level_change_on_adding_sheet_eV": -0.633, "rigid_work_of_separation_J_per_m2": 0.338, "spacing_between_outer_planes_A": 3.473}, "largest_force_eV_per_A": 0.013, "structure_from_learned_potential": {"cell_A": [[-7.498, 4.329, 0.0], [-6.249, -10.823, 0.0], [0.0, 0.0, 27.727]], "symbols": ["B", "N", "B", "N", "B", "N", "B", "N", "B", "N", "B", "N", "B", "N", "B", "N", "B", "N", "B", "N", "B", "N", "B", "N", "B", "N", "B", "N", "B", "N", "B", "N", "B", "N", "B", "N", "B", "N", "B", "N", "Zn", "Zn", "Zn", "Zn", "Zn", "Zn", "Zn", "Zn", "Zn", "Cu", "Cu", "Cu", "Cu", "Cu", "Cu", "Cu", "Cu", "Cu", "Zn", "Zn", "Zn", "Zn", "Zn", "Zn", "Zn", "Zn", "Zn", "Cu", "Cu", "Cu", "Cu", "Cu", "Cu", "Cu", "Cu", "Cu", "Zn", "Zn", "Zn", "Zn", "Zn", "Zn", "Zn", "Zn", "Zn", "Cu", "Cu", "Cu", "Cu", "Cu", "Cu", "Cu", "Cu", "Cu", "Zn", "Zn", "Zn", "Zn", "Zn", "Zn", "Zn", "Zn", "Zn", "Cu", "Cu", "Cu", "Cu", "Cu", "Cu", "Cu", "Cu", "Cu", "Zn", "Zn", "Zn", "Zn", "Zn", "Zn", "Zn", "Zn", "Zn", "Cu", "Cu", "Cu", "Cu", "Cu", "Cu", "Cu", "Cu", "Cu", "Zn", "Zn", "Zn", "Zn", "Zn", "Zn", "Zn", "Zn", "Zn", "Cu", "Cu", "Cu", "Cu", "Cu", "Cu", "Cu", "Cu", "Cu"], "positions_A": [[-17.962, -3.169, 20.692], [-17.962, -1.724, 20.686], [-14.212, -5.333, 20.707], [-14.211, -3.889, 20.714], [-15.46, -3.168, 20.688], [-15.462, -1.726, 20.683], [-16.711, -1.004, 20.667], [-16.711, 0.44, 20.637], [-11.713, -5.332, 20.682], [-11.712, -3.89, 20.695], [-12.962, -3.167, 20.718], [-12.963, -1.723, 20.704], [-14.213, -1.004, 20.68], [-14.212, 0.439, 20.672], [-15.46, 1.161, 20.65], [-15.46, 2.604, 20.675], [-10.464, -3.168, 20.666], [-10.463, -1.728, 20.699], [-11.712, -1.003, 20.708], [-11.712, 0.441, 20.705], [-12.962, 1.16, 20.687], [-12.961, 2.605, 20.67], [-14.211, 3.326, 20.67], [-14.212, 4.767, 20.692], [-9.214, -1.004, 20.71], [-9.214, 0.439, 20.727], [-10.463, 1.161, 20.7], [-10.463, 2.603, 20.684], [-11.711, 3.326, 20.661], [-11.712, 4.771, 20.633], [-12.964, 5.49, 20.66], [-12.964, 6.931, 20.684], [-7.964, 1.161, 20.724], [-7.964, 2.605, 20.708], [-9.214, 3.325, 20.687], [-9.213, 4.767, 20.692], [-10.46, 5.491, 20.661], [-10.462, 6.934, 20.682], [-6.714, 3.325, 20.691], [-6.713, 4.769, 20.693], [-8.05, 1.448, 17.54], [-4.026, 0.715, 17.547], [0.011, -0.001, 17.534], [-8.606, -1.446, 17.539], [-4.578, -2.168, 17.525], [-9.161, -4.327, 17.548], [-5.126, -5.054, 17.528], [-9.713, -7.217, 17.527], [-5.695, -7.939, 17.536], [-6.322, -0.361, 17.318], [-2.286, -1.079, 17.32], [-5.753, 2.525, 17.332], [-6.865, -3.252, 17.328], [-2.837, -3.968, 17.31], [-7.426, -6.128, 17.329], [-10.901, -2.531, 17.316], [-7.981, -9.026, 17.318], [-11.448, -5.41, 17.311], [-2.569, -2.525, 15.285], [-6.04, 1.082, 15.285], [-2.013, 0.361, 15.285], [-3.124, -5.411, 15.285], [-6.596, -1.804, 15.285], [-11.178, -3.968, 15.285], [-7.151, -4.69, 15.285], [-11.733, -6.854, 15.285], [-7.707, -7.576, 15.285], [-8.331, 0.0, 15.421], [-4.305, -0.722, 15.421], [-7.776, 2.886, 15.421], [-8.887, -2.886, 15.421], [-4.86, -3.608, 15.421], [-9.442, -5.772, 15.421], [-5.415, -6.494, 15.421], [-3.749, 2.165, 15.421], [-5.971, -9.38, 15.421], [-4.582, -2.165, 13.359], [-8.054, 1.443, 13.359], [-4.027, 0.722, 13.359], [-5.138, -5.051, 13.359], [-8.609, -1.443, 13.359], [-5.693, -7.937, 13.359], [-9.165, -4.329, 13.359], [0.0, 0.0, 13.359], [-9.72, -7.215, 13.359], [-2.847, -3.968, 13.223], [-6.318, -0.361, 13.223], [-2.291, -1.082, 13.223], [-10.9, -2.525, 13.223], [-6.873, -3.247, 13.223], [-11.456, -5.411, 13.223], [-7.429, -6.133, 13.223], [-5.763, 2.525, 13.223], [-7.984, -9.019, 13.223], [-6.596, -1.804, 11.172], [-2.569, -2.525, 11.172], [-6.04, 1.082, 11.172], [-7.151, -4.69, 11.172], [-3.124, -5.411, 11.172], [-7.707, -7.576, 11.172], [-11.178, -3.968, 11.172], [-2.013, 0.361, 11.172], [-11.733, -6.854, 11.172], [-4.86, -3.608, 11.315], [-8.331, 0.0, 11.315], [-4.305, -0.722, 11.315], [-5.415, -6.494, 11.315], [-8.887, -2.886, 11.315], [-5.971, -9.38, 11.315], [-9.442, -5.772, 11.315], [-7.776, 2.886, 11.315], [-3.749, 2.165, 11.315], [-8.609, -1.443, 9.252], [-4.582, -2.165, 9.252], [-8.054, 1.443, 9.252], [-9.165, -4.329, 9.252], [-5.138, -5.051, 9.252], [-9.72, -7.215, 9.252], [-5.693, -7.937, 9.252], [-4.027, 0.722, 9.252], [0.0, 0.0, 9.252], [-6.873, -3.247, 9.112], [-2.847, -3.968, 9.112], [-6.318, -0.361, 9.112], [-7.429, -6.133, 9.112], [-10.9, -2.525, 9.112], [-7.984, -9.019, 9.112], [-11.456, -5.411, 9.112], [-2.291, -1.082, 9.112], [-5.763, 2.525, 9.112], [-3.124, -5.411, 7.0], [-6.596, -1.804, 7.0], [-2.569, -2.525, 7.0], [-11.178, -3.968, 7.0], [-7.151, -4.69, 7.0], [-11.733, -6.854, 7.0], [-7.707, -7.576, 7.0], [-6.04, 1.082, 7.0], [-2.013, 0.361, 7.0], [-8.887, -2.886, 7.22], [-4.86, -3.608, 7.22], [-8.331, 0.0, 7.22], [-9.442, -5.772, 7.22], [-5.415, -6.494, 7.22], [-3.749, 2.165, 7.22], [-5.971, -9.38, 7.22], [-4.305, -0.722, 7.22], [-7.776, 2.886, 7.22]]}, "structure_after_dft": {"cell_A": [[-7.498, 4.329, 0.0], [-6.249, -10.823, 0.0], [0.0, 0.0, 27.727]], "symbols": ["B", "N", "B", "N", "B", "N", "B", "N", "B", "N", "B", "N", "B", "N", "B", "N", "B", "N", "B", "N", "B", "N", "B", "N", "B", "N", "B", "N", "B", "N", "B", "N", "B", "N", "B", "N", "B", "N", "B", "N", "Zn", "Zn", "Zn", "Zn", "Zn", "Zn", "Zn", "Zn", "Zn", "Cu", "Cu", "Cu", "Cu", "Cu", "Cu", "Cu", "Cu", "Cu", "Zn", "Zn", "Zn", "Zn", "Zn", "Zn", "Zn", "Zn", "Zn", "Cu", "Cu", "Cu", "Cu", "Cu", "Cu", "Cu", "Cu", "Cu", "Zn", "Zn", "Zn", "Zn", "Zn", "Zn", "Zn", "Zn", "Zn", "Cu", "Cu", "Cu", "Cu", "Cu", "Cu", "Cu", "Cu", "Cu", "Zn", "Zn", "Zn", "Zn", "Zn", "Zn", "Zn", "Zn", "Zn", "Cu", "Cu", "Cu", "Cu", "Cu", "Cu", "Cu", "Cu", "Cu", "Zn", "Zn", "Zn", "Zn", "Zn", "Zn", "Zn", "Zn", "Zn", "Cu", "Cu", "Cu", "Cu", "Cu", "Cu", "Cu", "Cu", "Cu", "Zn", "Zn", "Zn", "Zn", "Zn", "Zn", "Zn", "Zn", "Zn", "Cu", "Cu", "Cu", "Cu", "Cu", "Cu", "Cu", "Cu", "Cu"], "positions_A": [[-17.959, -3.163, 20.81], [-17.959, -1.72, 20.816], [-14.21, -5.327, 20.826], [-14.209, -3.884, 20.83], [-15.458, -3.162, 20.815], [-15.459, -1.72, 20.814], [-16.709, -1.0, 20.805], [-16.709, 0.444, 20.798], [-11.71, -5.327, 20.815], [-11.711, -3.884, 20.83], [-12.959, -3.162, 20.83], [-12.96, -1.719, 20.832], [-14.21, -0.998, 20.814], [-14.209, 0.446, 20.813], [-15.459, 1.166, 20.797], [-15.46, 2.61, 20.802], [-10.462, -3.163, 20.814], [-10.46, -1.72, 20.833], [-11.709, -0.998, 20.831], [-11.71, 0.445, 20.833], [-12.96, 1.166, 20.815], [-12.959, 2.61, 20.809], [-14.209, 3.331, 20.801], [-14.21, 4.773, 20.816], [-9.212, -0.998, 20.819], [-9.211, 0.445, 20.835], [-10.46, 1.167, 20.827], [-10.46, 2.61, 20.83], [-11.709, 3.331, 20.81], [-11.709, 4.775, 20.801], [-12.961, 5.496, 20.803], [-12.96, 6.938, 20.814], [-7.961, 1.166, 20.825], [-7.961, 2.609, 20.832], [-9.211, 3.331, 20.827], [-9.21, 4.774, 20.834], [-10.459, 5.496, 20.812], [-10.46, 6.94, 20.816], [-6.712, 3.33, 20.818], [-6.712, 4.773, 20.822], [-8.054, 1.447, 17.428], [-4.03, 0.718, 17.438], [0.003, 0.001, 17.429], [-8.606, -1.446, 17.432], [-4.586, -2.163, 17.427], [-9.166, -4.322, 17.436], [-5.139, -5.054, 17.428], [-9.719, -7.217, 17.427], [-5.698, -7.937, 17.427], [-6.322, -0.356, 17.258], [-2.293, -1.082, 17.261], [-5.76, 2.526, 17.265], [-6.872, -3.253, 17.261], [-2.846, -3.969, 17.259], [-7.434, -6.129, 17.264], [-10.901, -2.523, 17.259], [-7.987, -9.024, 17.258], [-11.453, -5.41, 17.258], [-2.569, -2.525, 15.252], [-6.04, 1.082, 15.252], [-2.013, 0.361, 15.252], [-3.124, -5.411, 15.252], [-6.596, -1.804, 15.252], [-11.178, -3.968, 15.252], [-7.151, -4.69, 15.252], [-11.733, -6.854, 15.252], [-7.707, -7.576, 15.252], [-8.331, 0.0, 15.326], [-4.305, -0.722, 15.326], [-7.776, 2.886, 15.326], [-8.887, -2.886, 15.326], [-4.86, -3.608, 15.326], [-9.442, -5.772, 15.326], [-5.415, -6.494, 15.326], [-3.749, 2.165, 15.326], [-5.971, -9.38, 15.326], [-4.582, -2.165, 13.276], [-8.054, 1.443, 13.276], [-4.027, 0.722, 13.276], [-5.138, -5.051, 13.276], [-8.609, -1.443, 13.276], [-5.693, -7.937, 13.276], [-9.165, -4.329, 13.276], [0.0, 0.0, 13.276], [-9.72, -7.215, 13.276], [-2.847, -3.968, 13.199], [-6.318, -0.361, 13.199], [-2.291, -1.082, 13.199], [-10.9, -2.525, 13.199], [-6.873, -3.247, 13.199], [-11.456, -5.411, 13.199], [-7.429, -6.133, 13.199], [-5.763, 2.525, 13.199], [-7.984, -9.019, 13.199], [-6.596, -1.804, 11.157], [-2.569, -2.525, 11.157], [-6.04, 1.082, 11.157], [-7.151, -4.69, 11.157], [-3.124, -5.411, 11.157], [-7.707, -7.576, 11.157], [-11.178, -3.968, 11.157], [-2.013, 0.361, 11.157], [-11.733, -6.854, 11.157], [-4.86, -3.608, 11.239], [-8.331, 0.0, 11.239], [-4.305, -0.722, 11.239], [-5.415, -6.494, 11.239], [-8.887, -2.886, 11.239], [-5.971, -9.38, 11.239], [-9.442, -5.772, 11.239], [-7.776, 2.886, 11.239], [-3.749, 2.165, 11.239], [-8.609, -1.443, 9.187], [-4.582, -2.165, 9.187], [-8.054, 1.443, 9.187], [-9.165, -4.329, 9.187], [-5.138, -5.051, 9.187], [-9.72, -7.215, 9.187], [-5.693, -7.937, 9.187], [-4.027, 0.722, 9.187], [0.0, 0.0, 9.187], [-6.873, -3.247, 9.103], [-2.847, -3.968, 9.103], [-6.318, -0.361, 9.103], [-7.429, -6.133, 9.103], [-10.9, -2.525, 9.103], [-7.984, -9.019, 9.103], [-11.456, -5.411, 9.103], [-2.291, -1.082, 9.103], [-5.763, 2.525, 9.103], [-3.124, -5.411, 6.994], [-6.596, -1.804, 6.994], [-2.569, -2.525, 6.994], [-11.178, -3.968, 6.994], [-7.151, -4.69, 6.994], [-11.733, -6.854, 6.994], [-7.707, -7.576, 6.994], [-6.04, 1.082, 6.994], [-2.013, 0.361, 6.994], [-8.887, -2.886, 7.184], [-4.86, -3.608, 7.184], [-8.331, 0.0, 7.184], [-9.442, -5.772, 7.184], [-5.415, -6.494, 7.184], [-3.749, 2.165, 7.184], [-5.971, -9.38, 7.184], [-4.305, -0.722, 7.184], [-7.776, 2.886, 7.184]]}}], "notes_on_the_results": {"notes": ["in the first cell, a second start, pressed to 2.2 Å from the contact, found no lower minimum close to it", "in the second cell, a second start, pressed to 2.2 Å from the contact, found no lower minimum close to it"]}, "run_times": ["starting structure from the learned potential PET-MAD, 2 runs (130 to 148 atoms): 62 to 78 s each on 16 vCPUs (AMD EPYC, Intel Xeon).", "r²SCAN+rVV10 relaxation in our DFT code, 4 runs (130 to 148 atoms): 443 to 1,852 s each on 60 vCPUs (AMD EPYC).", "r²SCAN+rVV10 single point in our DFT code, 2 runs (130 to 148 atoms): 147 to 217 s each on 60 vCPUs (AMD EPYC).", "r²SCAN+rVV10 single points on the whole and its two parts in our DFT code, 2 runs (130 to 148 atoms): 191 to 347 s each on 60 vCPUs (AMD EPYC)."]}